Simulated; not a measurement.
{"formula": "Sr8RhAg2", "space_group": "C2/m", "property": "relaxed structure and formation energy", "method": {"name": "r²SCAN+rVV10", "program": "dft", "known_error": "On crystals of molecules or chains in our tests, it missed measured formation enthalpies by 0.07 eV per atom and volumes by 3% on average. Its competing phases and elements may have used any of our builds. Put on one zero, their energies agreed within 0.13 meV per atom in nine of ten, but about one magnetic run in fifty ended in another state."}, "notes": ["A learned potential took the relaxation's first steps, and DFT finished it. No distortion of lower symmetry was looked for, except any that an order of spins or orbitals brings, so the crystal may be unstable against one.", "The hull is built from a list of measured and predicted phases of these elements, in the same method. Most of those were relaxed by a learned potential and then loosely by DFT, which in a few left the potential's cell as it was.", "In our tests the cohesive energies of 22 transition metals missed by 0.4 eV per atom on average, and a compound carries its elements' errors in proportion.", "The states at the Fermi level are averaged over about 0.1 eV.", "A label such as Sr1 counts that element's sites, in the structure's order.", "The formation energy is relative to fcc Sr (ferromagnetic in r²SCAN+rVV10, unlike the real metal; the moments lower that metal by about 8 meV per Sr atom), fcc Rh and fcc Ag.", "Our list of phases has no other structure of this formula, so none was compared.", "r²SCAN+rVV10 can give a metal moments that are too large, or that the real one lacks, and can choose the wrong order."], "caution": "Some of these results are doubtful; see the notes after them.", "values": {"formation_energy_eV_per_atom": -0.109, "energy_above_hull_meV_per_atom": 68, "cohesive_energy_eV_per_atom": 2.63, "band_gap_eV": 0.0, "states_at_fermi_level_per_eV_per_atom": 0.53, "unenhanced_sommerfeld_coefficient_mJ_per_K2_per_mol_of_atoms": 1.26, "density_g_per_cm3": 3.56, "volume_Å3_per_atom": 43.2, "magnetic_order": "ferromagnetic", "kind_of_order_is_decided_in_this_method": false, "net_moment_μB_per_formula_unit": 0.77, "dimensions_of_bonding": 1, "is_polar": false, "nearest_neighbours_Å": {"Ag–Ag": 2.86, "Sr–Rh": 2.87, "Sr–Ag": 3.19}, "neighbours": {"Sr1": "1 Rh at 2.99 Å and 1 Ag at 3.19 Å (Rh–Sr–Ag 78°)", "Sr2": "1 Ag at 3.19 Å", "Sr3": "1 Rh at 2.87 Å and 2 Ag at 3.26 and 3.27 Å", "Rh": "6 Sr (4 at 2.87 and 2 at 2.99 Å) [octahedron]", "Ag": "1 Ag at 2.86 Å and 6 Sr (2 at 3.19, 2 at 3.26 and 2 at 3.27 Å)"}, "shortest_distances_of_other_pairs_Å": {"Rh–Ag": 3.9, "Sr–Sr": 3.95}, "lowest_mixture_of_other_formulas": [{"formula": "Sr6Rh", "space_group": "Pnma", "share_of_atoms": 0.636, "formation_energy_eV_per_atom": -0.127, "structure_is_from": "Alexandria"}, {"formula": "SrAg", "space_group": "Pnma", "share_of_atoms": 0.364, "formation_energy_eV_per_atom": -0.262, "structure_is_from": "the Materials Project"}], "energy_above_that_mixture_meV_per_atom": 68}, "structure": {"cell": {"a": 14.619, "b": 7.992, "c": 8.134, "beta": 89.21}, "sites": [["Sr", "4i", 0.1961, 0, 0.8919], ["Sr", "4i", 0.2956, 0, 0.3947], ["Sr", "8j", 0.042, 0.2473, 0.2434], ["Rh", "2a", 0, 0, 0], ["Ag", "4i", 0.0935, 0, 0.5488]], "relaxed_in": "r²SCAN+rVV10", "before_relaxation": {"source": "a calculated one from the Alexandria database", "space_group": "C2/m", "cell": {"a": 14.499, "b": 8.013, "c": 8.322, "beta": 90.11}, "sites": [["Sr", "4i", 0.1981, 0, 0.8958], ["Sr", "4i", 0.2987, 0, 0.3945], ["Sr", "8j", 0.0425, 0.2462, 0.2436], ["Rh", "2a", 0, 0, 0], ["Ag", "4i", 0.0968, 0, 0.5498]]}}, "notes_on_the_results": {"notes": ["The strongest bonds, judged by their lengths, form chains, and the shortest contact between those is Sr–Sr at 4.04 Å.", "The magnetic order is undecided, since no order with opposed spins was tried.", "The Sr–Sr contact of 4.04 Å isn't counted as a bond, but is at most 5% longer than the bonds in Sr metal, so the crystal's bonding may well be three-dimensional after all."]}, "run_times": {"relaxation_and_ground_state": ["The learned potential PET-MAD, first guess at the structure, which DFT may not use (11 atoms): 13 s on 4 vCPUs (AMD EPYC).", "r²SCAN+rVV10 single point (11 atoms, 3×3×3 k-mesh, spin-polarised): 31 s on 4 vCPUs (AMD EPYC).", "r²SCAN+rVV10 single point, 3 runs (11 atoms, 72 k-points, light settings): from 7 s to 28 s (spin-polarised) on 16 vCPUs (AMD EPYC), summing to 51 s.", "r²SCAN+rVV10 relaxation, 4 runs (11 atoms): from 22 s (90 k-points, 6 steps) to 82 s (200 k-points, spin-polarised, 3 steps) on 16 vCPUs (AMD EPYC), summing to 3.5 min.", "r²SCAN+rVV10 single point with band energies (11 atoms, 200 k-points, bands at 168 k-points, spin-polarised): 71 s on 16 vCPUs (AMD EPYC).", "Together these used 92 vCPU-minutes."]}}